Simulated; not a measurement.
{"formula": "OsOCl2", "space_group": "Immm", "property": "a calculation that gave no result", "of": {"calculation": "the phonons' Boltzmann equation", "settings": {"functional": "r2SCAN", "temperature": 300, "grain": 100}}, "method": {"name": "the phonons' Boltzmann equation, for the crystal as relaxed in r²SCAN+rVV10", "program": "dft"}, "notes": ["The remaining notes are on the crystal's structure and ground state.", "Without a U, the gap in r²SCAN+rVV10 of a compound with moments on an open d shell can be several times too narrow.", "r²SCAN+rVV10 can choose the wrong magnetic order, or give one to a crystal that really has none."], "caution": "The crystal's structure or ground state is in some doubt; see the notes after the results.", "structure": {"cell": {"a": 3.59, "b": 3.694, "c": 10.991}, "sites": [["Os", "2a", 0, 0, 0], ["O", "2d", 0.5, 0, 0.5], ["Cl", "4j", 0.5, 0, 0.1435]], "relaxed_in": "r²SCAN+rVV10", "starting_structure": "a calculated one from the Materials Project"}, "ground_state": {"method": "r²SCAN+rVV10", "program": "dft", "energy_above_hull_meV_per_atom": 0, "magnetic_order": "antiferromagnetic"}, "notes_on_the_results": {"notes": ["The conductivity isn't settled, since in 8 of the 45 pairs of displaced supercells the electrons settled with other magnetic moments than the crystal's at rest.", "The remaining notes are on the crystal's structure and ground state.", "The ground state leaves out spin–orbit coupling, which is strong on Os, and can change or remove the moments, and with them the order and any gap.", "By the formula's charges, its Os has four 5d electrons, and in an octahedron spin–orbit coupling usually leaves such an ion with no moment (J = 0). So the real crystal may well have no moments on Os, and no order of them. In our tests K₂OsBr₆ and Ba₂YIrO₆ kept their moments even with the coupling, though both are really non-magnetic (Warzanowski et al., doi:10.1103/PhysRevB.108.125120, 2023; and Hammerath et al., arXiv:1707.06027, 2017)."]}, "run_times": {"this_calculation": ["Drawing of randomly displaced supercells: 1 s on 4 vCPUs (AMD EPYC).", "r²SCAN+rVV10 single point, 94 runs (spin-polarised): from 8 s (24 atoms, 16 k-points) to 68 s (32 atoms, 18 k-points) on 16 vCPUs (AMD EPYC), summing to 33 min.", "Together these used 8.7 vCPU-hours."]}}